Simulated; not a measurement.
{"formula": "Bi2Te3", "space_group": "C2/m", "property": "band gap", "method": {"name": "HSE06, without phonons or spin–orbit coupling, but for the values that name the coupling", "program": "dft", "known_error": "In our tests on 56 compounds of Tl, Pb or Bi, HSE06 without spin–orbit coupling missed the measured gap by 0.5 eV on average, and was usually too wide."}, "notes": ["HSE06's band edges were sought on its k-mesh, at points where the ground state's bands lie at or near their edges, and where its own levels pointed to a narrower gap. So a place that symmetry doesn't fix is usually taken from those bands, and is only rough.", "The change that spin–orbit coupling makes to the gap is from HSE06 made self-consistent with it.", "The gap with the coupling is the one to compare with measurement.", "In our tests on 16 gaps under 4 eV, HSE06 with the coupling was 0.2 eV narrower than measured on average, and it can be 1 eV narrower in an ionic crystal.", "Coordinates of k are in the reciprocal axes of the conventional cell."], "caution": "Some of these results are doubtful; see the notes after them.", "structure": {"cell": {"a": 15.744, "b": 4.322, "c": 10.213, "beta": 94.43}, "sites": [["Bi", "4i", 0.0222, 0, 0.2892], ["Bi", "4i", 0.232, 0, 0.6937], ["Te", "4i", 0.1734, 0, 0.1362], ["Te", "4i", 0.3641, 0, 0.5046], ["Te", "4i", 0.4287, 0, 0.1385]], "relaxed_in": "r²SCAN+rVV10", "starting_structure": "a calculated one from the Materials Cloud three-dimensional crystals database, as copied in the data set Massive Atomic Diversity"}, "values": {"band_gap_eV": 0.53, "gap_type": "indirect", "valence_top_at": "near k = (0.51, 0, −0.14)", "conduction_bottom_at": "near k = (0.03, 0, 0.12)", "least_direct_gap_eV": 0.67, "least_direct_gap_at": "near k = (0.06, 0, 0.15)", "band_gap_with_spin_orbit_eV": 0.15, "least_direct_gap_with_spin_orbit_eV": 0.2}, "measured": ["Measured on Bi2Te3 (phase not stated): band gap 0.13 eV (single crystal, 298 K, indirect, from absorption edge shape, optical transmission).", "Measured on Bi2Te3 (R-3m): band gap 0.14 eV (300 K, optical absorption).", "Measured on Bi2Te3 (rhombohedral tetradymite, R-3m): band gap 0.17 eV.", "Measured on Bi2Te3 (R-3m): smallest direct gap 0.18 eV."], "ground_state": {"method": "r²SCAN+rVV10", "program": "dft", "energy_above_hull_meV_per_atom": 66, "band_gap_eV": 0.34, "band_gap_with_spin_orbit_eV": 0.0, "magnetic_order": "none"}, "notes_on_the_results": {"notes": ["At their nearest, the two edges' k-points lie 0.22 Å⁻¹ apart.", "In so narrow a gap the coupling may have inverted the bands, which this calculation doesn't check.", "The remaining notes are on the crystal's structure and ground state.", "The crystal lies 66 meV per atom above another structure of this formula, a measured one (COD 9012064) in space group R-3m."]}, "run_times": {"this_property": ["HSE06 single point with band energies, 3 runs (10 atoms, bands at 8 k-points): from 1.7 min (15 k-points) to 5.8 min (60 k-points) on 16 vCPUs (AMD EPYC), summing to 10 min.", "HSE06+SOC single point with band energies, 4 runs (10 atoms, 30 k-points): from 14 min (bands at 10 k-points) to 18 min (bands at 11 k-points) on 16 vCPUs, summing to 62 min.", "Together these used 19 vCPU-hours."]}}